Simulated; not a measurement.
{"formula": "Pr3Si6N11", "space_group": "P4bm", "property": "orbital make-up of the electronic states", "method": {"name": "r²SCAN, with Löwdin's projections of the states", "program": "our DFT code", "known_error": "In our tests on 61 crystals, our DFT code and VASP agreed within 0.05 eV on a centre and 1 point on a share nine times in ten, but another choice of orbitals often changes a share by 10 to 60% of itself, and typically moves a centre by 0.1 eV, or by 0.3 for an early metal's d and 0.7 for a metal's p."}, "notes": ["Our DFT code projects the states on free atoms' orbitals, made orthogonal by Löwdin's method, and our own script averages over energy, so counts and shares are approximate.", "A shell's centre is the mean energy of the middle 80% of its filled states, over all its element's atoms, and its marks are the means around their 10% and 90% points. Its count includes its share of the bonds, so a formally empty shell has one too.", "What a shell has below the lowest energy that is counted, as in the 2s bands of N, O and F, is left out, so its count can be short.", "Energies are from the valence-band top, and states are counted down to −12 eV. A shell may have gaps between its marks, so its centre is a mean and needn't be a level. Weight in a distant band can pull a mark far out, and the centre too.", "The shares of the highest filled and the lowest empty state are means over any states that are degenerate with them. Those within 0.3 eV can differ, since a flatter band nearby can outweigh that state.", "The rest of the states lies in shells that aren't named, such as most elements' outer s, or in no orbital, as between the atoms. Most metals' empty p shells aren't projected on, so their neighbours' counts and shares take in part of that weight.", "The d shell of Pr is wide enough to take in part of the neighbours' states, so its weight in the filled states can be too high.", "The remaining notes are on the crystal's structure and ground state.", "Pr is calculated as trivalent, with its 4f electrons held in the core, so their moment and levels are left out. Its PAW file is pslibrary's, regenerated with an added f projector that was set by agreement with VASP.", "The gap in r²SCAN is usually too narrow, but the 4f levels that are left out, above all Pr's and Tb's, can really lie inside a wide gap, and make the real one narrower still."], "values": {"filled_shells": {"Pr 5d": {"electrons_per_atom": 1.4, "centre_eV": -2.69, "lower_mark_eV": -5.6, "upper_mark_eV": -1.0}, "Si 3p": {"electrons_per_atom": 1.1, "centre_eV": -4.98, "lower_mark_eV": -7.3, "upper_mark_eV": -2.6}, "N 2p": {"electrons_per_atom": 4.4, "centre_eV": -3.16, "lower_mark_eV": -6.9, "upper_mark_eV": -1.0}}, "shares_within_0.3_eV_of_the_valence_band_top_percent": {"N 2p": 91, "Pr 5d": 5, "Si 3p": 1, "the rest": 3}, "shares_within_0.3_eV_of_the_conduction_band_bottom_percent": {"Pr 5d": 70, "Si 3p": 8, "N 2p": 8, "the rest": 13}, "shares_of_the_highest_filled_state_percent": {"N 2p": 94, "Pr 5d": 2, "Si 3p": 2, "the rest": 2}, "shares_of_the_lowest_empty_state_percent": {"Pr 5d": 76, "Si 3p": 9, "N 2p": 3, "the rest": 12}}, "structure": {"cell": {"a": 10.131, "c": 4.861}, "sites": [["Pr", "2a", 0, 0, 0], ["Pr", "4c", 0.1817, 0.6817, 0.0173], ["Si", "4c", 0.383, 0.883, 0.0502], ["Si", "8d", 0.0788, 0.2093, 0.5404], ["N", "2b", 0.5, 0, 0.0774], ["N", "4c", 0.3464, 0.8464, 0.7046], ["N", "8d", 0.0754, 0.2312, 0.188], ["N", "8d", 0.0797, 0.8211, 0.6489]], "relaxed_in": "r²SCAN", "starting_structure": "a measured one from the Crystallography Open Database"}, "ground_state": {"method": "r²SCAN", "program": "our DFT code", "energy_above_hull_meV_per_atom": 0, "magnetic_order_without_4f_moments": "none"}, "run_times": {"this_property": ["Our DFT code, r²SCAN single point with density of states (40 atoms, 45 k-points, 432-point k-mesh for the density of states): 1.8 min on 16 vCPUs (AMD EPYC)."]}}